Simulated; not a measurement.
{"formula": "Sr3Te2S", "space_group": "P-3m1", "property": "Seebeck coefficient against doping and temperature", "of": {"carriers": "holes"}, "method": {"name": "Boltzmann equation at a constant relaxation time, on HSE06's bands with spin–orbit coupling, as our own script fitted them to its levels and r²SCAN's", "program": "The DFT code and BoltzTraP2 26.3.1", "known_error": "In our only tests with gaps over 1 eV in r²SCAN, on three oxides and TiCoSb, whose gaps reach 2.2 eV, it fell short of all 14 measured coefficients, typically by a third. Our checks add no k-points between the lines that a note describes, so a value can occasionally be off by several times what they show, above all where many bands cross near an edge, as in a supercell."}, "notes": ["Each mass is that of one parabolic band with as many holes and the same conductivity or Seebeck coefficient.", "The values without an axis are for grains of all orientations side by side.", "While one sign of carrier conducts, the coefficient depends on how the relaxation time changes with energy, and not on its length. The second set of values has scattering in proportion to the density of states, which in doped crystals missed measurements by more, nearly always falling short, and sometimes had the wrong sign.", "The highest power factor is sought among the dopings of 10¹⁷ to 10²¹ per cm³ that give the coefficient the carriers' own sign, and leave the Fermi level within 0.5 eV of the gap.", "Doping only moves the Fermi level in the static crystal's bands, which is crude at 10²¹ per cm³. Phonon drag and polarons are left out, and whether the crystal can be so doped or so heated isn't calculated.", "The remaining notes are on the crystal's structure and ground state.", "The gap in r²SCAN+rVV10 is typically 20 to 30% too narrow, by our tests.", "With spin–orbit coupling a gap in r²SCAN+rVV10 is usually too narrow, so it needn't be nearer the real one than the gap without."], "structure": {"cell": {"a": 4.55, "c": 11.216}, "sites": [["Sr", "1a", 0, 0, 0], ["Sr", "2d", "1/3", "2/3", 0.3537], ["Te", "2d", "1/3", "2/3", 0.8233], ["S", "1b", 0, 0, 0.5]], "relaxed_in": "r²SCAN+rVV10", "starting_structure": "a calculated one from the Open Quantum Materials Database"}, "values": {"net_doping_per_cm3": [1e+18, 1e+19, 1e+20, 1e+21], "seebeck_coefficient_microvolt_per_K": {"300 K": [397, 209, 76, 26], "600 K": [503, 308, 141, 51], "900 K": [571, 374, 194, 78]}, "seebeck_coefficient_with_scattering_by_density_of_states_microvolt_per_K": {"300 K": [334, 148, 24, 6], "600 K": [429, 235, 72, 9], "900 K": [490, 294, 116, 15]}, "seebeck_coefficient_by_axis_microvolt_per_K": {"a": {"300 K": [398, 210, 79, 26], "600 K": [506, 312, 144, 52], "900 K": [574, 378, 197, 80]}, "c": {"300 K": [389, 200, 45, 28], "600 K": [475, 280, 105, 38], "900 K": [537, 341, 162, 49]}}, "conductivity_over_relaxation_time_1e18_per_ohm_m_s": {"300 K": [0.058, 0.56, 4.2, 23], "600 K": [0.045, 0.44, 3.7, 22], "900 K": [0.037, 0.36, 3.2, 21]}, "conductivity_over_relaxation_time_by_axis_1e18_per_ohm_m_s": {"a": {"300 K": [0.076, 0.73, 5.6, 31], "600 K": [0.06, 0.59, 5.0, 30], "900 K": [0.05, 0.49, 4.4, 30]}, "c": {"300 K": [0.023, 0.22, 1.4, 5.8], "600 K": [0.016, 0.15, 1.1, 5.1], "900 K": [0.011, 0.11, 0.85, 4.4]}}, "undoped_seebeck_coefficient_microvolt_per_K": {"900 K": -471}, "undoped_seebeck_coefficient_with_scattering_by_density_of_states_microvolt_per_K": {"900 K": -48}, "undoped_seebeck_coefficient_by_axis_microvolt_per_K": {"a": {"900 K": -284}, "c": {"900 K": -1040}}, "undoped_conductivity_over_relaxation_time_1e18_per_ohm_m_s": {"900 K": 1.1e-05}, "undoped_conductivity_over_relaxation_time_by_axis_1e18_per_ohm_m_s": {"a": {"900 K": 1.3e-05}, "c": {"900 K": 8.5e-06}}, "undoped_carriers_of_each_sign_per_cm3": {"900 K": 110000000000000.0}, "fermi_level_below_the_valence_band_top_eV": {"300 K": [-0.05, 0.01, 0.13, 0.43], "600 K": [-0.17, -0.05, 0.1, 0.42], "900 K": [-0.32, -0.14, 0.06, 0.4]}, "conductivity_mass_in_electron_masses": {"300 K": [0.48, 0.5, 0.68, 1.2], "600 K": [0.62, 0.64, 0.77, 1.3], "900 K": [0.76, 0.78, 0.87, 1.3]}, "seebeck_mass_in_electron_masses": {"300 K": [0.47, 0.48, 0.56, 0.86], "600 K": [0.54, 0.55, 0.6, 0.87], "900 K": [0.61, 0.61, 0.65, 0.9]}, "highest_power_factor_over_relaxation_time_1e10_W_per_m_K2_s": {"300 K": 2.8, "600 K": 7.3, "900 K": 13}, "doping_at_that_power_factor_per_cm3": {"300 K": 3e+19, "600 K": 1e+20, "900 K": 3e+20}, "seebeck_coefficient_at_that_power_factor_microvolt_per_K": {"300 K": 138, "600 K": 141, "900 K": 123}, "gap_of_these_bands_eV": 2.12}, "ground_state": {"method": "r²SCAN+rVV10", "program": "dft", "energy_above_hull_meV_per_atom": 37, "magnetic_order": "none"}, "notes_on_the_results": {"notes": ["The bands are r²SCAN's, corrected by a fit to HSE06's own levels at 43 k-points. Near the edges the fit misses a point that is left out of it by about 1 meV, on average.", "The bands have a gap of 2.12 eV, against a gap of 1.79 eV in r²SCAN with spin–orbit coupling.", "Within 0.3 eV of their top, the valence bands have maxima at Γ (one valley) and at Γ (one valley, 0.26 eV lower).", "The sums count the calculated bands' states within 1.2 eV of the band edges, with BoltzTraP2's limit on the Fermi function's argument (fd._FD_XMAX) set to 60. For the second set, our script finds the mean squared velocity at each energy in bins of 0.005 meV, on up to eight randomly shifted k-meshes.", "BoltzTraP2 interpolated the bands from 481 k-points that symmetry leaves distinct, and misses further points near the edges by about 1 meV. The crystal's lattice planes lie up to 11.2 Å apart, so each k-point near a band edge was put on a line of 12 across the zone, at right angles to those planes. As a check, the sums were repeated with lines of half as many, and with a Fourier series that is smoother from one line to the next, each time with other random shifts. That changes the given tables of Seebeck coefficients and conductivities by 2% or less, with a coefficient's size taken as at least 86 μV/K and at most 500.", "The undoped values hang on the gap, and the coefficient above all on the assumption that electrons and holes have the same relaxation time. At 900 K they hold only for a perfect crystal, since a real one's defects can outnumber so few carriers. At 300 and 600 K so few carriers cross the gap that they aren't given."]}, "run_times": {"this_property": ["r²SCAN single point, 2 runs (6 atoms): 7 s (50 k-points) and 9 s (243 k-points) on 4 vCPUs (AMD EPYC).", "r²SCAN single point with band energies, 2 runs (6 atoms, 50 k-points): 8 s (bands at 20 k-points) and 10 s (bands at 52 k-points) on 4 vCPUs (AMD EPYC).", "r²SCAN+SOC single point with band energies, 3 runs (6 atoms, 50 k-points): from 14 s (bands at 31 k-points) to 34 s (bands at 110 k-points) on 16 vCPUs (Intel Xeon), summing to 67 s.", "r²SCAN+SOC single point with band energies, 2 runs (6 atoms, 50 k-points): 11 s (bands at 8 k-points) and 17 s (bands at 7 k-points) on 4 vCPUs (Intel Xeon).", "Gaussian-process model of a hybrid's correction to the bands, 3 runs: 1 s each on 4 vCPUs (AMD EPYC), summing to 3 s.", "HSE06+SOC single point with band energies, 2 runs (6 atoms, 36 k-points, light settings): 98 s (bands at 20 k-points) and 2.0 min (bands at 16 k-points) on 16 vCPUs (Intel Xeon).", "r²SCAN+SOC single point with band energies, 2 runs (6 atoms, 50 k-points, bands at 145 k-points): 22 to 30 s each on 16 vCPUs (Intel Xeon).", "BoltzTraP2, band interpolation and Boltzmann transport, 3 runs (6 atoms, 7 bands): from 9 s to 12 s (both of those: 481 irreducible k-points) on 4 vCPUs (AMD EPYC), summing to 31 s.", "BoltzTraP2, band interpolation and search for valleys (6 atoms, 7 bands, 197 irreducible k-points): 3 s on 4 vCPUs (AMD EPYC).", "Together these used 96 vCPU-minutes."]}}